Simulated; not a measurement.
{"formula": "Pd4Cu3In", "space_group": "P4/mmm", "property": "Bader charges", "method": {"name": "r²SCAN, with Bader's analysis of the density", "program": "our DFT code", "known_error": "In our tests on over 100 crystals, our DFT code's and VASP's mean charges of an element differed by 0.01 e in the median, and by about 0.3 e at most, in perchlorates, where our DFT code's match a calculation with all the electrons."}, "notes": ["A Bader charge is not an oxidation state: in a salt it's usually smaller, and in an alloy it also counts how the atoms share the space.", "Our own script averages the atoms' charges, and gives any maximum of the density on a bond between two like atoms of a non-metal or metalloid to those atoms.", "Electrons between the atoms, as in an electride, count as an atom's unless the density has a maximum there."], "structure": {"cell": {"a": 4.22, "c": 6.381}, "sites": [["Pd", "4i", 0, 0.5, 0.2369], ["Cu", "1a", 0, 0, 0], ["Cu", "1b", 0, 0, 0.5], ["Cu", "1c", 0.5, 0.5, 0], ["In", "1d", 0.5, 0.5, 0.5]], "relaxed_in": "r²SCAN", "starting_structure": "a calculated one from the Alexandria database"}, "values": {"mean_charges_e": {"Pd": -0.36, "Cu": 0.21, "In": 0.78}, "mean_basin_volumes_Å3": {"Pd": 16.3, "Cu": 11.4, "In": 14.2}}, "ground_state": {"method": "r²SCAN", "program": "our DFT code", "energy_above_hull_meV_per_atom": 3, "magnetic_order": "none"}, "run_times": {"this_property": ["Our DFT code, r²SCAN single point with Bader charges (8 atoms, 720 k-points): 29 s on 4 vCPUs (AMD EPYC)."]}}